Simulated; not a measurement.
{"formula": "K7Ta(SO4)6", "space_group": "R-3", "property": "Bader charges", "method": {"name": "r²SCAN, with Bader's analysis of the density", "program": "our DFT code", "known_error": "In our tests on over 100 crystals, our DFT code's and VASP's mean charges of an element differed by 0.01 e in the median, and by about 0.3 e at most, in perchlorates, where our DFT code's match a calculation with all the electrons."}, "notes": ["Sites are numbered by element in the order of the structure's list, and are given only where an element's atoms differ by 0.05 e or more.", "A Bader charge is not an oxidation state: in a salt it's usually smaller, and in an alloy it also counts how the atoms share the space.", "Our own script averages the atoms' charges, and gives any maximum of the density on a bond between two like atoms of a non-metal or metalloid to those atoms.", "The values leave out spin–orbit coupling.", "The remaining notes are on the crystal's structure and ground state.", "In a wide-gap oxide of Ti, V, Nb, Ta, Mo or W, the gap in r²SCAN is typically 0 to 15% below the measured edge of absorption, by our tests.", "With spin–orbit coupling a gap in r²SCAN is usually too narrow, so it needn't be nearer the real one than the gap without."], "values": {"mean_charges_e": {"K": 0.9, "Ta": 3.12, "S": 4.07, "O": -1.41}, "charges_of_unlike_sites_e": {"O1": -1.44, "O2": -1.43, "O3": -1.34, "O4": -1.43}, "mean_basin_volumes_Å3": {"K": 20.4, "Ta": 9.0, "S": 3.7, "O": 17.7}}, "structure": {"cell": {"a": 15.257, "c": 9.233}, "sites": [["K", "3a", 0, 0, 0], ["K", "18f", 0.0639, 0.2834, 0.1149], ["Ta", "3b", 0, 0, 0.5], ["S", "18f", 0.0335, 0.1914, 0.7243], ["O", "18f", -0.0109, 0.1528, 0.8671], ["O", "18f", -0.0044, 0.7385, 0.3352], ["O", "18f", 0.0153, 0.9028, 0.3779], ["O", "18f", 0.1028, 0.5784, 0.389]], "relaxed_in": "r²SCAN", "starting_structure": "a measured one from the Crystallography Open Database"}, "ground_state": {"method": "r²SCAN", "program": "our DFT code", "energy_above_hull_meV_per_atom": 0, "magnetic_order": "none"}, "notes_on_the_results": {"notes": ["The basins leave out 3% of the cell, where the density is under 0.001 electrons per bohr³."]}, "run_times": {"this_property": ["Our DFT code, r²SCAN single point with Bader charges (38 atoms, 4×4×4 k-mesh): 27 s on 16 vCPUs (AMD EPYC)."]}}